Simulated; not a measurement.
{"formula": "Ti9In2Ga", "space_group": "P4/mmm", "property": "Bader charges", "method": {"name": "r²SCAN, with Bader's analysis of the density", "program": "our DFT code", "known_error": "In our tests on over 100 crystals, our DFT code's and VASP's mean charges of an element differed by 0.01 e in the median, and by about 0.3 e at most, in perchlorates, where our DFT code's match a calculation with all the electrons."}, "notes": ["Sites are numbered by element in the order of the structure's list, and are given only where an element's atoms differ by 0.05 e or more.", "A Bader charge is not an oxidation state: in a salt it's usually smaller, and in an alloy it also counts how the atoms share the space.", "Our own script averages the atoms' charges, and gives any maximum of the density on a bond between two like atoms of a non-metal or metalloid to those atoms.", "Electrons between the atoms, as in an electride, count as an atom's unless the density has a maximum there.", "The remaining notes are on the crystal's structure and ground state.", "r²SCAN can give a metal moments that are too large, or that the real one lacks, and can choose the wrong order."], "structure": {"cell": {"a": 4.171, "c": 12.457}, "sites": [["Ti", "1a", 0, 0, 0], ["Ti", "2e", 0, 0.5, 0.5], ["Ti", "2g", 0, 0, 0.3267], ["Ti", "4i", 0, 0.5, 0.1573], ["In", "2h", 0.5, 0.5, 0.3291], ["Ga", "1c", 0.5, 0.5, 0]], "relaxed_in": "r²SCAN", "starting_structure": "a calculated one from the Alexandria database"}, "values": {"mean_charges_e": {"Ti": 0.58, "In": -1.73, "Ga": -1.77}, "charges_of_unlike_sites_e": {"Ti1": 0.45, "Ti2": 0.57, "Ti3": 0.63, "Ti4": 0.59}, "mean_basin_volumes_Å3": {"Ti": 15.1, "In": 28.2, "Ga": 24.5}}, "ground_state": {"method": "r²SCAN", "program": "our DFT code", "energy_above_hull_meV_per_atom": 15, "magnetic_order": "ferromagnetic"}, "run_times": {"this_property": ["Our DFT code, r²SCAN single point with Bader charges (12 atoms, 400 k-points, spin-polarised): 45 s on 16 vCPUs (AMD EPYC)."]}}